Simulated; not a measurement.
{"formula": "NaAlO2", "space_group": "Pna2_1", "property": "quasiparticle band gap", "method": {"name": "G₀W₀ from r²SCAN, without phonons or spin–orbit coupling", "program": "dft", "known_error": "In our tests on 11 crystals to which it gave over 7 eV, G₀W₀ from r²SCAN missed the measured band gap by 0.45 eV on average and by up to 0.9, and was too wide in all five oxides and too narrow in three of four fluorides."}, "notes": ["Excitons absorb light below this gap: by some tens of meV in a covalent semiconductor, by up to several tenths of an eV in an oxide, and by 1 to 4 eV where molecular ions or separate groups, such as NO₂⁻ or VO₄³⁻, hold them.", "The DFT code gives the quasiparticle levels, and our own scripts extrapolate them in plane waves and k-points and interpolate them onto a denser mesh of k-points.", "Coordinates of k are in the reciprocal axes of the conventional cell."], "values": {"band_gap_eV": 7.38, "gap_type": "indirect, but nearly direct", "valence_top_at": "zone-boundary point k = (0, 0.5, 0.5)", "conduction_bottom_at": "Γ", "least_direct_gap_eV": 7.44, "least_direct_gap_at": "Γ", "numerical_error_eV": 0.1, "quasiparticle_weight_at_valence_top": 0.8, "quasiparticle_weight_at_conduction_bottom": 0.87, "gap_between_the_same_states_in_r²SCAN_eV": 4.63, "gap_between_the_same_states_with_bare_exchange_eV": 13.9}, "structure": {"cell": {"a": 5.388, "b": 7.007, "c": 5.202}, "sites": [["Na", "4a", 0.0674, 0.1227, 0], ["Al", "4a", 0.0621, 0.6259, 0.0174], ["O", "4a", 0.0333, 0.5785, 0.3487], ["O", "4a", 0.1229, 0.1728, 0.4454]], "relaxed_in": "r²SCAN", "starting_structure": "a calculated one from the Materials Project"}, "ground_state": {"method": "r²SCAN", "program": "dft", "energy_above_hull_meV_per_atom": 0, "band_gap_eV": 4.63, "magnetic_order": "none"}, "notes_on_the_results": {"notes": ["On 32 k-points, with the screening and the empty bands cut off at 100 eV, G₀W₀'s gap is an unconverged 6.75 eV. Extrapolating the mesh, from 16 and 32 points, changes that by −0.01 eV. Extrapolating the basis, by runs with harder PAW files and cutoffs of up to 260 eV on a coarser mesh, and by a remainder that is fitted to higher cutoffs in small cells, changes it by +0.63 eV. The numerical error is about ±0.10 eV, mostly from the basis."]}, "run_times": {"this_property": ["G₀W₀@r²SCAN quasiparticle energies with their ground state, 5 runs (16 atoms): from 10 s (4 k-points, 494 bands, 100 eV screening cutoff) to 79 s (32 k-points, 494 bands, 100 eV screening cutoff) on 4 vCPUs (Intel Xeon), summing to 3.2 min.", "G₀W₀@r²SCAN quasiparticle energies with their ground state (16 atoms, 4 k-points, 1,933 bands, 260 eV screening cutoff): 40 s on 16 vCPUs (AMD EPYC).", "r²SCAN single point with band energies (16 atoms, 54 k-points, bands at 7 k-points): 9 s on 4 vCPUs (Intel Xeon 6975P-C).", "Together these used 24 vCPU-minutes."]}}